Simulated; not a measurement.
{"molecule": "AlMe3(NCMe)", "what": "The cross section and rate for the ionisation of (acetonitrile)trimethylaluminium by electrons, with its polarisability, in the gas", "formula": "C5H12AlN", "ligands": {"Me": "methyl", "NCMe": "acetonitrile"}, "about": "Each species is calculated as one molecule in vacuum, in its lowest form found. Molecules are chosen to fill series, and some have never been made.", "series": ["The ions of MMe3(NCMe), in the gas", "The ions of Al(NCMe)X3, in the gas", "The ions of AlMe3L (L neutral), in the gas"], "method": {"structure": "The lowest form found of the neutral, a singlet, from starts that the learned potential OrbMol-v2 proposed. It was relaxed in ωB97X-D3(BJ), in PySCF.", "cross_section": "The binary-encounter-Bethe (BEB) model of Kim and Rudd (Phys. Rev. A 50, 3954), a formula with no fitted constant, on the binding and kinetic energies of Hartree–Fock orbitals from PySCF 2.15.1. Those are in def2-TZVP. The level with the largest share (98%) of the orbital that ωB97X-D3(BJ)'s ion lacks is moved to ωB97M-V's vertical ionisation energy, as is any that lies above that, and the others keep Hartree–Fock's energies, which are often too deep. The rates depend strongly on those levels, so they're rougher than the peak. It's the total over all the ions that a collision gives, but leaves out excitation followed by autoionisation. Orbitals of like energies are listed together. Atoms beyond Ne have that basis uncontracted, and SBKJC core potentials, after Huo and Kim (Chem. Phys. Lett. 319, 576). Ionisation from those cores is left out.", "on_G₀W₀'s_levels": "The same sum, on ωB97X-D3(BJ)'s orbitals in that basis, with their binding energies from PySCF's G₀W₀ (density-fitted, by analytic continuation), and with no level moved. Each estimates a band of the photoelectron spectrum, without spin–orbit coupling, though beyond about 20 eV a real band often breaks up into satellites. Levels that DFT puts deeper than 40 eV only keep DFT's energies, and are marked so. A level's make-up is Löwdin's, in the free atoms' orbitals.", "dipole_and_polarisability": "ωB97M-V without its VV10 term, in PySCF, with all electrons in x2c-TZVPPall and diffuse functions. The polarisability is the electronic part alone, from the dipole in small static fields."}, "checks_against_measurements": ["On 13 measured peak cross sections of main-group molecules (etchants, CO2 and halides of Si, Ga, Ge and Sn), BEB on Hartree–Fock's levels is off by a mean of 1.54 Å² (20.6%), and it misses the limits that were set beforehand (20% in values, 50% in their differences, and 85% of those with the right sign). Its mean signed error is -9.8%, and its largest is 3.71 Å². Its differences between related molecules are 38% off, and 10 of the 11 that are clearly not zero have the right sign. On those 13, BEB on G₀W₀'s levels is off by 22.7%, and misses the limits too. On 7 more (alcohols, oxides of nitrogen and C2H2), which are too few to judge, the two are off by 12.5% and 20.6%, or 16.1% and 19.5% with a rough value for SiMe4.", "The rates, and the cross sections away from the peak, aren't checked.", "On 240 measured photoelectron bands up to 20 eV, of 50 small closed-shell molecules with no metal (matched in order), G₀W₀ is off by a mean of 0.24 eV (1.6%) and at most 1.0 eV, which passes the limit of 3% that was set beforehand. On 58 measured first bands of closed shells, many with heavy atoms, G₀W₀ is off by a mean of 0.15 eV (1.3%) and at most 0.5 eV, which passes the limit of 3% that was set beforehand. Radicals' aren't checked.", "On 16 measured polarisabilities (of hydrides, halides, three metallocenes and OsO4), ωB97M-V is off by a mean of 0.31 Å³ (3.6%), which passes the limit of 6% that was set beforehand, as do its trends. It had no case like this one, so this counts as unchecked."], "vertical_ionisation_energy_eV": {"ωB97M-V": 8.65, "PBE0-D3(BJ)": 8.36, "r²SCAN-D4": 8.18, "B2GP-PLYP-D3(BJ)": 8.63, "CCSD(T)": 8.81}, "Hartree–Fock_orbitals_[binding_eV,kinetic_eV,electrons]": [[9.6, 27.7, 4, "moved to the ionisation energy"], [12.2, 24.7, 2], [13.2, 25.7, 6], [13.6, 24.0, 6], [14.6, 36.6, 4], [18.2, 26.9, 4], [18.5, 43.8, 2], [20.5, 43.0, 2], [23.5, 32.3, 4], [24.0, 30.3, 2], [29.5, 38.4, 2], [35.2, 60.8, 2], [305.4, 435.9, 10], [425.4, 602.0, 2]], "BEB_cross_section_Å²": {"10 eV": 0.559, "12 eV": 1.38, "15 eV": 3.39, "20 eV": 7.65, "30 eV": 13.7, "50 eV": 18.3, "70 eV": 19.1, "100 eV": 18.3, "200 eV": 14.2, "500 eV": 8.2, "1000 eV": 4.94}, "its_peak": {"eV": 70, "Å²": 19.1}, "BEB_rate_coefficient_for_Maxwellian_electrons_m³_per_s": {"kT = 2 eV": {"value": 7.5e-16, "with_the_methods'_highest_and_lowest_ionisation_energies": [6.9e-16, 9.8e-16]}, "kT = 3 eV": {"value": 5.1e-15, "with_the_methods'_highest_and_lowest_ionisation_energies": [4.8e-15, 6e-15]}, "kT = 5 eV": {"value": 2.9e-14, "with_the_methods'_highest_and_lowest_ionisation_energies": [2.8e-14, 3.2e-14]}, "kT = 10 eV": {"value": 1.4e-13, "with_the_methods'_highest_and_lowest_ionisation_energies": [1.4e-13, 1.5e-13]}}, "on_G₀W₀'s_levels": {"G₀W₀_levels_[binding_eV,kinetic_eV,electrons,make-up]": [[9.0, 28.4, 4, "77% C 2p"], [11.3, 26.4, 2, "65% C 2p"], [12.6, 26.2, 6, "58% C 2p, 39% H 1s"], [12.9, 24.3, 6, "58% C 2p, 36% H 1s"], [14.1, 38.4, 4, "49% N 2p, 38% C 2p"], [16.6, 44.6, 2, "48% N 2p, 22% C 2p"], [17.3, 27.7, 4, "63% C 2p, 25% H 1s"], [18.8, 41.9, 2, "44% C 2p"], [20.8, 32.3, 6, "51% C 2s, 39% H 1s"], [26.2, 39.8, 2, "47% C 2s, 24% C 2p"], [30.4, 61.8, 2, "42% N 2s, 29% C 2s"], [279.4, 435.4, 10, "99% C 1s", "DFT's"], [393.9, 601.2, 2, "99% N 1s", "DFT's"]], "BEB_cross_section_Å²": {"10 eV": 0.38, "12 eV": 1.2, "15 eV": 3.7, "20 eV": 8.34, "30 eV": 14.9, "50 eV": 19.8, "70 eV": 20.5, "100 eV": 19.6, "200 eV": 15.2, "500 eV": 8.71, "1000 eV": 5.23}, "its_peak": {"eV": 68, "Å²": 20.5}, "BEB_rate_coefficient_for_Maxwellian_electrons_m³_per_s": {"kT = 2 eV": 6.9e-16, "kT = 3 eV": 5.1e-15, "kT = 5 eV": 3.1e-14, "kT = 10 eV": 1.5e-13}, "agreement": "Its first level, at 8.97 eV, is 4% above ωB97M-V's vertical ionisation energy. Its peak is 7% above that on Hartree–Fock's levels, and its rate at kT = 3 eV is 1% above theirs."}, "in_ωB97M-V": {"dipole_moment_D": 8.01, "mean_polarisability_Å³": 14.7}, "atoms_in_ωB97X-D3(BJ)_Å": "Al 0.000 0.000 0.000; C -1.858 -0.663 -0.069; H -1.984 -1.551 0.576; H -2.162 -0.968 -1.087; H -2.590 0.087 0.283; C 0.565 0.961 1.629; H -0.185 1.698 1.969; H 1.520 1.500 1.495; H 0.716 0.259 2.469; C 1.373 -1.038 -0.966; H 1.617 -1.970 -0.424; H 1.044 -1.341 -1.976; H 2.322 -0.484 -1.081; C -0.380 3.633 -2.936; C -0.263 2.503 -2.020; N -0.172 1.618 -1.302; H -1.370 3.618 -3.414; H 0.400 3.562 -3.708; H -0.257 4.572 -2.379", "run_times": ["ωB97X-D3(BJ) relaxations of a neutral species, with its vibrations, and its single points in four functionals and with spin–orbit coupling, and its ions at that structure, its Hartree–Fock orbitals and its dipole in small fields, in PySCF (19 atoms): 517 s on 8 vCPUs (AMD EPYC).", "ωB97X-D3(BJ) single points of a neutral and its cation, with the neutral's Hartree–Fock orbitals and G0W0 levels, in PySCF (19 atoms): 105 s on 8 vCPUs (AMD EPYC)."]}